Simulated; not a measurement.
{"material": "amorphous Hf₀.₇Al₀.₃O₁.₈₅ on Si", "family": "amorphous insulators on silicon, germanium and other cubic channels", "design": {"channel": "Si", "host": "Hf", "guest": "Al", "share": 0.3, "nitrogen": 0}, "what": "band alignment of amorphous Hf₀.₇Al₀.₃O₁.₈₅ and Si(001), as the mean of 10 stacks", "method": "A stack is periodic, with two abrupt interfaces on Si(001), and has no native oxide, interlayer, hydrogen or fixed charge. The insulator has just enough extra anions to take the electrons of the faces' cut bonds. The insulator was melted and quenched between the faces by the learned potential PET-MAD, with every mass set to 25 u, under restraints that keep the channel whole, its back bonds free of anions, the anions apart and the film unpolarised. Then r²SCAN relaxed it for up to about eight steps at one k-point, with the channel's inner planes held, and lined up the two sides by the potentials at their atoms. The insulator's edges are medians over 6 cells of the glass alone, which PET-MAD quenched and r²SCAN relaxed. They are from PBE0 with 1/ε∞ of exact exchange, in one snapshot of PET-MAD's zero-point and 300 K vibrations. The channel's edges are HSE06's at r²SCAN's lattice, with the valence edge raised as spin–orbit coupling raises r²SCAN's. The code is our DFT code, but for the channel's lattice and spin–orbit shift and the glass's ε∞, which are VASP's. The optical permittivity is from r²SCAN in VASP.", "check_against_measurements": {"summary": "This method failed its check, against internal photoemission from one group on 12 channels and photoemission from seven groups on silicon. Between channels, a change in the insulator's conduction edge over the channel's valence edge was 0.68 eV off (root mean square), where 0.5 was allowed and predicting no change gives 0.70. A change of insulator was 0.69 eV off for electrons, against 0.64, and 0.87 for holes, against 0.92. Without silica, both were about twice as far off as predicting no change. Against internal photoemission, the conduction edges of insulators other than silica lay 0.5 eV too low on silicon, on average, and 0.5 eV too high on germanium. Barriers for holes were 0.7 eV too high on average, and Al₂O₃'s and HfO₂'s on silicon 0.9 to 2.3 eV too high. Nine of the alloy channels weren't compared, SiGe among them. The channel's gap, which the barrier for electrons subtracts, is unchecked, as are the density, the permittivity and the bonds.", "properties": {}}, "caveats": ["The potential feels no long-range field, and it sets where the ions near the interface end up, and so the interface's dipole. Melting eight pairs again in r²SCAN moved their mean barriers by up to 0.7 eV, and the standard errors leave that out.", "A stack has a gap if r²SCAN gives it over 0.3 eV at its one k-point. The others are averaged in, and the mean is unsound if they are the majority.", "By our own rule, a cell is partly crystallised if its cations' strongest Bragg peak is over half a perfect crystal's. Glassy ones have 0.15 to 0.4 of it, and some lie between.", "The hybrid's gaps of these glasses can miss those of real films by about 2 eV either way. Silica's is 9.9 eV against a measured 8.9 (Afanas'ev and Stesmans, 2000)."], "against_photoemission": "This very pair wasn't compared. In the check's Al₂Hf₂O₇ on Si, the insulator's conduction edge over the channel's valence edge is 0.76 eV below one group's measured value, and the barrier for holes is 1.77 eV above one group's measured value. This design may miss by another amount.", "percent_of_stacks_with_a_gap": 100.0, "channel_gap_ev": 1.117, "values": {"electron_barrier_ev": 1.523, "hole_barrier_ev": 3.738, "insulator_gap_ev": 6.378, "density_g_cm3": 7.587, "optical_permittivity": 3.76}, "standard_errors_of_sampling": {"electron_barrier_ev": 0.131, "hole_barrier_ev": 0.104, "insulator_gap_ev": 0.143, "density_g_cm3": 0.048, "optical_permittivity": 0.027}, "standard_deviation_between_stacks_ev": 0.282, "with_the_glass_edges_from": {"r2scan": {"electron_barrier_ev": 0.765, "hole_barrier_ev": 2.714}, "hse06": {"electron_barrier_ev": 1.121, "hole_barrier_ev": 3.435}, "dielectric_dependent_pbe0_at_rest": {"electron_barrier_ev": 1.543, "hole_barrier_ev": 3.921}}, "partly_crystallised_but_counted_with_the_rest": {"stacks": "0 of 10", "cells_of_the_glass": "0 of 6"}, "definitions": "The barrier for holes is the channel's valence edge less the insulator's, and that for electrons is the insulator's conduction edge less the channel's. By our own rule, the glass's valence edge passes over one filled level for every 20 anions, which in oxides usually puts it 0.2 to 0.7 eV under the highest, and with nitrogen can put it further. Its conduction edge passes over up to as many empty levels that are spread over fewer than ten atoms.", "run_times": ["r²SCAN and HSE06 on the channel's crystal in our DFT code (8 atoms): 26 s on 16 vCPUs (Intel Xeon).", "melt, quench and vibrations of the glass with PET-MAD, 6 runs (114 atoms): 2,317 to 2,909 s each on 4 vCPUs (AMD EPYC).", "r²SCAN relaxation of the glass in our DFT code, 6 runs (114 atoms): 196 to 564 s each on 16 vCPUs (AMD EPYC, Intel Xeon).", "levels of the glass in our DFT code, once with HSE06 and twice with dielectric-dependent PBE0, 6 runs (114 atoms): 466 to 752 s each on 16 vCPUs (AMD EPYC).", "melt and quench of the insulator on the channel with PET-MAD, 10 runs (218 atoms): 1,031 to 1,303 s each on 16 vCPUs (AMD EPYC).", "r²SCAN relaxation of the stack in our DFT code, 10 runs (218 atoms): 141 to 292 s each on 16 vCPUs (AMD EPYC, Intel Xeon)."]}